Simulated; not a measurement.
{"formula": "NbAl3", "space_group": "I4/mmm", "property": "pair of antisites", "of": {"defect": "Al and Nb on each other's sites", "charge": 0}, "method": {"name": "r²SCAN supercell, relaxed in a fixed cell", "program": "dft", "known_error": "It wasn't checked against measurement; in seven tests a larger cell changed it by up to 0.34 eV, and may change it by more where the two atoms aren't neighbours or leave their sites."}, "notes": ["Two nearby atoms of unlike elements, from among Al and Nb, were exchanged in a supercell of 64 atoms that repeats every 10.8 Å, and all atoms were relaxed in the fixed cell.", "An element's sites are numbered in the order in which the structure lists them."], "caution": "Some of these results are doubtful; see the notes after them.", "structure": {"cell": {"a": 3.834, "c": 8.577}, "sites": [["Nb", "2a", 0, 0, 0], ["Al", "2b", 0, 0, 0.5], ["Al", "4d", 0, 0.5, 0.25]], "relaxed_in": "r²SCAN", "starting_structure": "a calculated one from the Materials Project"}, "values": {"energy_to_exchange_two_nearby_atoms_eV": 4.22}, "ground_state": {"method": "r²SCAN", "program": "dft", "energy_above_hull_meV_per_atom": 0, "magnetic_order": "none"}, "notes_on_the_results": {"notes": ["The cheapest pair is Al1–Nb (2.71 Å), whose exchange takes 4.22 eV.", "The mean distance to the atoms that were nearest to each site goes from 2.82 to 2.85 Å with Nb on Al1's site and from 2.82 to 2.83 Å with Al on Nb's site.", "The defect shifts the Fermi level of so small a cell, so the energy can lie 0.5 eV above a lone defect's.", "A learned potential (PET-OMat) gave DFT its first guesses, and found no other low minimum by pushing the atoms around this pair, leaving aside any in which it goes back. Also relaxed: Al2–Nb (2.88 Å), 0.29 eV higher."]}, "run_times": {"this_property": ["The learned potential PET-OMat, relaxations of a supercell with an antisite pair (64 atoms, 2 defect positions): 27 s on 16 vCPUs (AMD EPYC).", "r²SCAN relaxation in a fixed cell, 3 runs (64 atoms, 16 k-points): from 69 s (3 steps) to 3.0 min (5 steps) on 16 vCPUs, summing to 6.3 min.", "r²SCAN single point, 5 runs (64 atoms): from 55 s (16 k-points, spin-polarised) to 2.0 min (144 k-points) on 16 vCPUs, summing to 7.5 min.", "r²SCAN single point, 2 runs (4 atoms): 2 s (256 k-points) and 4 s (2,304 k-points) on 4 vCPUs (AMD EPYC).", "Together these used 3.8 vCPU-hours.", "Its runs, timed or not, include those on the perfect crystal."]}}